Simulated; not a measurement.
{"formula": "NiBi", "space_group": "Cmcm", "property": "vacancy", "of": {"defect": "Bi vacancy", "ends_as": "Ni on Bi's site beside a vacancy of Ni", "charge": 0}, "method": {"name": "r²SCAN supercell, relaxed in a fixed cell", "program": "dft", "known_error": "In 25 pure metals the vacancy's energy was 0.3 eV from the measured one on average and up to 1.1 eV off; no alloy or metallic compound was checked, and of magnetic compounds only two oxides, whose O vacancies were 0.3 and 0.9 eV too high."}, "notes": ["It is in a supercell of 48 atoms that repeats every 10.0 Å.", "The values leave out spin–orbit coupling."], "caution": "Some of these results are doubtful; see the notes after them.", "values": {"formation_energy_with_its_atom_put_in_its_element_eV": 1.08, "the_same_with_no_atom_moved_eV": 1.73, "element_as": "rhombohedral Bi (space group R-3m)", "change_of_net_moment_muB": null}, "structure": {"cell": {"a": 3.721, "b": 10, "c": 4.016}, "sites": [["Ni", "4c", 0, 0.0758, 0.25], ["Bi", "4c", 0, 0.3611, 0.25]], "relaxed_in": "r²SCAN", "starting_structure": "a calculated one from the Materials Cloud three-dimensional crystals database, as copied in the data set Massive Atomic Diversity"}, "ground_state": {"method": "r²SCAN", "program": "dft", "energy_above_hull_meV_per_atom": 139, "magnetic_order": "none"}, "notes_on_the_results": {"notes": ["Relaxing moves the nearest atoms: 7 Ni by between 2.25 Å inwards and 0.05 Å outwards. That counts only the distance from the site, and the whole move is up to 3.45 Å. One Ni atom moves into the empty site and leaves its own, so the defect is an antisite beside a vacancy of Ni. The distances that shorten by 0.4 Å or more, to under 3.6 Å, are 2 Ni–Ni from 5.34 to 2.47 Å, 2 Bi–Ni from 5.98 to 2.84 Å and 4 Ni–Ni from 4.43 to 2.64 Å.", "The final run's finer k-points raised the vacancy's energy by 0.08 eV, which is included. A learned potential (PET-OMat) gave DFT its first guess, and found no other low minimum by pushing the atoms around this vacancy. The potential also relaxed nearby atoms of other elements into the empty site. Only its lowest result was a further starting structure for DFT, with one Ni moved in from 2.9 Å away. That led to the lowest form, in which that Ni ends 0.6 Å from the site. A form with the site still empty could persist behind a barrier, which wasn't calculated. Such a search can miss a still lower form. Also relaxed: the same site from its first guess, 0.06 eV higher (its largest move is Bi's 0.36 Å and its shortest new contact is Bi–Bi at 3.53 Å).", "It came out with a moment of 1.0 μB, which isn't settled, since r²SCAN gives false moments to some non-magnetic metals.", "The crystal lies above a mixture that has elemental Bi, so Bi's chemical potential in it may be above the element's, which would raise the energy by as much.", "The remaining notes are on the crystal's structure and ground state.", "Another structure of this formula, one from the Materials Project in space group P6_3/mmc, lies 115 meV per atom below the crystal."]}, "run_times": {"this_property": ["The learned potential PET-OMat, relaxations of a supercell with a vacancy (47 atoms, 1 defect position): 26 s on 16 vCPUs (Intel Xeon).", "r²SCAN relaxation in a fixed cell, 2 runs (47 atoms, 3×3×3 k-mesh, 5 steps): 81 to 84 s each on 16 vCPUs (Intel Xeon).", "r²SCAN single point, 6 runs (47 atoms): from 37 s to 3.0 min (both of those: 3×3×3 k-mesh, spin-polarised) on 16 vCPUs, summing to 12 min.", "r²SCAN single point, 2 runs (4 atoms): 7 s (324 k-points) and 30 s (2,304 k-points) on 4 vCPUs (Intel Xeon).", "r²SCAN relaxation in a fixed cell, 2 runs (3×3×3 k-mesh, 5 steps): 5.9 min (47 atoms) and 6.2 min (48 atoms) on 4 vCPUs (Intel Xeon).", "r²SCAN relaxation in a fixed cell (47 atoms, 3×3×3 k-mesh, spin-polarised, 4 steps): 5.5 min on 16 vCPUs (Intel Xeon).", "r²SCAN single point, 4 runs (47 atoms, 3×3×3 k-mesh, spin-polarised): 11 to 15 min each on 4 vCPUs (Intel Xeon), summing to 53 min.", "r²SCAN single point (47 atoms, 192 k-points, spin-polarised): 5.5 min on 16 vCPUs (Intel Xeon).", "Together these used 11 vCPU-hours.", "Its runs, timed or not, include those on the perfect crystal, but not any shared ones behind its element's energy.", "Besides those, the learned potential PET-OMat, relaxations with an atom of another element moved into the empty site: 4 min on 16 vCPUs (AMD EPYC), for 64 vacancies at once."]}}